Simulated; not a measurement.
{"formula": "Ca2Si", "space_group": "Pnma", "property": "Raman spectrum", "method": {"name": "harmonic modes at Γ, from force constants, Born charges and Raman tensors by perturbation theory in r²SCAN, with Placzek's formula for a powder's areas at 532 nm and 300 K, off resonance", "program": "The DFT code, with our own scripts for the modes, their symmetries and their areas", "known_error": "In our tests on 40 insulators, half of 110 measured Raman lines were met within 1.4%, and nine in ten within 7%."}, "notes": ["Strongest means of largest area. Widths aren't calculated, and a narrow line may stand taller.", "Only a few kinds of bond are examined in naming a mode's motion, so it may also stretch others."], "caution": "Some of these results are doubtful; see the notes after them.", "structure": {"cell": {"a": 7.619, "b": 4.815, "c": 9.007}, "sites": [["Ca", "4c", 0.0194, 0.25, 0.1776], ["Ca", "4c", 0.1537, 0.25, 0.5751], ["Si", "4c", 0.2534, 0.25, 0.8958]], "relaxed_in": "r²SCAN", "starting_structure": "a calculated one from the Materials Project"}, "values": {"lines_allowed_by_symmetry": 18, "strongest_line_cm-1": null, "strongest_line_percent_of_area": null, "strongest_line_efficiency_1e-9_per_cm_per_sr": null, "total_efficiency_1e-9_per_cm_per_sr": null, "lines": [{"frequency_cm-1": 107, "symmetry": "B1g", "area_percent_of_strongest": null, "kinetic_energy_and_motion": "Ca 92%"}, {"frequency_cm-1": 107, "symmetry": "Ag", "area_percent_of_strongest": null, "kinetic_energy_and_motion": "Ca 84%, Si 16%"}, {"frequency_cm-1": 117, "symmetry": "Ag", "area_percent_of_strongest": null, "kinetic_energy_and_motion": "Ca 96%"}, {"frequency_cm-1": 129, "symmetry": "B2g", "area_percent_of_strongest": null, "kinetic_energy_and_motion": "Ca 99%"}, {"frequency_cm-1": 131, "symmetry": "B3g", "area_percent_of_strongest": null, "kinetic_energy_and_motion": "Ca 86%"}, {"frequency_cm-1": 147, "symmetry": "Ag", "area_percent_of_strongest": null, "kinetic_energy_and_motion": "Ca 82%, Si 18%"}, {"frequency_cm-1": 152, "symmetry": "B3g", "area_percent_of_strongest": null, "kinetic_energy_and_motion": "Ca 64%, Si 36%"}, {"frequency_cm-1": 161, "symmetry": "B2g", "area_percent_of_strongest": null, "kinetic_energy_and_motion": "Ca 95%"}, {"frequency_cm-1": 168, "symmetry": "B2g", "area_percent_of_strongest": null, "kinetic_energy_and_motion": "Ca 93%"}, {"frequency_cm-1": 178, "symmetry": "B1g", "area_percent_of_strongest": null, "kinetic_energy_and_motion": "Ca 50%, Si 50%"}, {"frequency_cm-1": 193, "symmetry": "Ag", "area_percent_of_strongest": null, "kinetic_energy_and_motion": "Si 70%, Ca 30%"}, {"frequency_cm-1": 205, "symmetry": "Ag", "area_percent_of_strongest": null, "kinetic_energy_and_motion": "Ca 74%, Si 26%; stretches Ca–Si"}, {"frequency_cm-1": 213, "symmetry": "B2g", "area_percent_of_strongest": null, "kinetic_energy_and_motion": "Ca 60%, Si 40%"}, {"frequency_cm-1": 224, "symmetry": "B2g", "area_percent_of_strongest": null, "kinetic_energy_and_motion": "Si 72%, Ca 28%; stretches Ca–Si"}, {"frequency_cm-1": 243, "symmetry": "B3g", "area_percent_of_strongest": null, "kinetic_energy_and_motion": "Si 50%, Ca 50%; stretches Ca–Si"}, {"frequency_cm-1": 246, "symmetry": "B1g", "area_percent_of_strongest": null, "kinetic_energy_and_motion": "Ca 58%, Si 42%; stretches Ca–Si"}, {"frequency_cm-1": 256, "symmetry": "Ag", "area_percent_of_strongest": null, "kinetic_energy_and_motion": "Si 66%, Ca 34%; stretches Ca–Si"}, {"frequency_cm-1": 270, "symmetry": "B2g", "area_percent_of_strongest": null, "kinetic_energy_and_motion": "Si 75%, Ca 25%; stretches Ca–Si"}], "optical_modes_by_where_symmetry_allows_them": {"Raman": "6Ag + 3B1g + 6B2g + 3B3g", "infrared": "5B1u + 2B2u + 5B3u", "neither Raman nor infrared": "3Au"}, "mean_electronic_permittivity": 12.61}, "ground_state": {"method": "r²SCAN", "program": "dft", "energy_above_hull_meV_per_atom": 0, "magnetic_order": "none"}, "notes_on_the_results": {"notes": ["In r²SCAN the least direct gap is only 0.54 eV, under our limit of 0.7 eV, below which a response of third order depends strongly on the gap, and may not be converged. So the lines' areas are unsettled, and nothing that rests on them counts as a value.", "By the unsettled areas, the line of largest area, at 256 cm⁻¹ and of symmetry Ag, has an efficiency of 3694 × 10⁻⁹ per cm and steradian, and 32% of the area of all the lines. Together, they have 11702 × 10⁻⁹ per cm and steradian.", "The line at 107 cm⁻¹ is 100% as strong as the strongest, so a small error could make them change places.", "In the vibration at 256 cm⁻¹, with the largest move of an atom taken as 0.1 Å, the first-order changes of length include −0.09 to +0.16 Å for Ca–Si (2.98 to 3.56 Å long, and changing most at 2.99).", "For the three strongest lines by the unsettled areas, the sites with at least 15% of the kinetic energy are: Si (66%) and Ca2 (32%) in the Ag line at 256 cm⁻¹; Ca1 (58%), Ca2 (25%) and Si (16%) in the Ag line at 107 cm⁻¹; Ca2 (46%), Ca1 (28%) and Si (26%) in the Ag line at 205 cm⁻¹. An element's sites are numbered in the structure's order.", "With a least direct gap of only 0.54 eV in r²SCAN, the Raman strengths are rough, and in our test a gap of 1.2 eV gave ZnO the wrong strongest line. They grow fast as a gap narrows, so any error in the gap shows in them, and a laser of 2.33 eV that is near the real gap, or above it, gives other strengths, by resonance.", "A separate calculation of its harmonic spectrum, by frozen waves, found no imaginary mode at its own wavevectors.", "The remaining notes are on the crystal's structure and ground state.", "At its size, the gap in r²SCAN is typically 20 to 40% too narrow, by our tests, and can be under half the real one."]}, "run_times": {"this_property": ["r²SCAN DFPT Γ-point phonons, permittivity and Born charges with their ground state (12 atoms, 120 k-points, further k-points of its own for the field's response): 94 s on 16 vCPUs (AMD EPYC).", "r²SCAN DFPT Raman tensors and χ⁽²⁾ with their ground state (12 atoms, 45 k-points, 270-point k-mesh for the density and further k-points of its own for the field's response): 16 min on 16 vCPUs (Intel Xeon).", "Together these used 4.6 vCPU-hours."]}}